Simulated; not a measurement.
{"formula": "ZrSe3", "space_group": "P2_1/m", "property": "relaxed structure and ground state", "method": {"name": "PBE+D3", "program": "dft", "in_general": "The crystal is relaxed with density functional theory in a plane-wave PAW code, using PBE+D3, with spin. That is PBE, a GGA functional, with the D3(BJ) correction for dispersion forces. DFT starts from a learned potential's guess (PET-MAD or PET-OMat) where that lies near the starting structure, and from the starting structure too where the guess goes far. A few collinear magnetic orders are tried wherever a moment survives, and the relaxation keeps the starting symmetry unless such an order lowers it. All this is at 0 K, for perfectly ordered crystals, without zero-point energy, spin–orbit coupling or a Hubbard U."}, "values": {"volume_Å3_per_atom": 23.1, "density_g_per_cm3": 5.9, "formation_energy_eV_per_atom": -1.086, "band_gap_eV": 0.0, "magnetic_order": "none"}, "structure": {"cell": {"a": 5.355, "b": 3.725, "c": 9.343, "beta": 97.37}, "sites": [["Zr", "2e", 0.2144, 0.25, 0.3399], ["Se", "2e", 0.0531, 0.25, 0.829], ["Se", "2e", 0.6098, 0.25, 0.8395], ["Se", "2e", 0.7367, 0.25, 0.4439]], "relaxed_in": "PBE+D3", "starting_structure": "a measured one from the Crystallography Open Database", "before_relaxation": {"space_group": "P2_1/m", "cell": {"a": 5.41, "b": 3.77, "c": 9.45, "beta": 97.5}, "sites": [["Zr", "2e", 0.215, 0.25, 0.343], ["Se", "2e", 0.045, 0.25, 0.825], ["Se", "2e", 0.612, 0.25, 0.831], ["Se", "2e", 0.736, 0.25, 0.447]]}}, "measured": ["Measured at an unlisted temperature: a = 5.410 Å, b = 3.770 Å, c = 9.450 Å and β = 97.50° (Naturwissenschaften 45, 416, 1958; COD 1538873). The relaxed volume is 3.3% smaller. In the measured cell, the relaxed fractional coordinates put every atom within 0.09 Å of its measured place."], "notes_on_the_results": {"notes": ["Relaxed ZrSe₃: space group P2_1/m, 8 atoms in the primitive cell, 23.10 Å³ per atom, 5.90 g/cm³", "Neighbours: Zr has 8 Se at 2.73 to 2.85 Å. Se1 has 1 Se at 2.39 Å and 2 Zr at 2.73 Å. Se2 has 1 Se at 2.39 Å and 2 Zr at 2.75 Å. Se3 has 4 Zr (2 at 2.74, 1 at 2.84 and 1 at 2.85 Å). The shortest Zr–Zr distance is 3.72 Å.", "The strongest bonds, judged by their lengths, form layers, and the shortest contact between those is Se–Se at 3.80 Å.", "Formation energy: −1.086 eV per atom, from hcp Zr (space group P6_3/mmc) and trigonal Se (space group P3_121).", "Magnetism: no moments. No lower state came from starting with parallel spins.", "Band gap (PBE+D3): none, as the valence and conduction bands overlap, by at least 0.04 eV. The density of states at the Fermi level, averaged over about 0.1 eV, is 0.07 per eV per atom."]}, "run_times": {"this_calculation": ["PBE+D3 single point, 4 runs (8 atoms): from 11 s (180 k-points, spin-polarised, light settings) to 40 s (48 k-points, spin-polarised) on 4 vCPUs (Intel Xeon), summing to 1.9 min.", "PBE+D3 relaxation (8 atoms, 96 k-points, 9 steps): 79 s on 4 vCPUs (Intel Xeon).", "PBE+D3 relaxation, 2 runs (8 atoms, 7 steps): 10 s (210 k-points) and 21 s (504 k-points) on 16 vCPUs (AMD EPYC).", "PBE+D3 single point with band energies, 2 runs (8 atoms, 252 k-points): 7 s (bands at 334 k-points) and 22 s (bands at 1,113 k-points) on 16 vCPUs.", "PBE+D3 single point with band energies, 2 runs (8 atoms, 252 k-points): 17 s (bands at 15 k-points) and 36 s (bands at 61 k-points) on 4 vCPUs (Intel Xeon).", "s-dftd3, D3 dispersion energies at several volumes (8 atoms): 1 s on 4 vCPUs (AMD EPYC).", "Together these used 32 vCPU-minutes."]}}